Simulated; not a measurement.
{"formula": "Y4Zr3O12", "space_group": "P1", "property": "electronic permittivity and Born charges", "method": {"name": "HSE06 perturbation theory, with the ions held, on the structure from r²SCAN", "program": "dft", "known_error": "In our tests of HSE06 on 19 crystals without moments, the electronic permittivity was typically 2% from the measured one, and at worst 35% too low."}, "notes": ["The indices and the reflectance, at normal incidence, hold well below the gap and above the vibrations, and the polarisability is by Clausius and Mossotti's relation. A single permittivity is a mean over directions, and the single index and the reflectance follow from the mean electronic permittivity. The principal indices are listed lowest first, and the birefringence is their spread.", "Tensors have x along a and y in the plane of a and b, and a Born tensor is that of the atom at its site's listed position, with a row for each direction of the field. An element's sites are numbered in the structure's order.", "The structure's stability wasn't tested in HSE06.", "The remaining notes are on the crystal's structure and ground state.", "The gap in r²SCAN is typically 20 to 30% too narrow, by our tests."], "caution": "The crystal's structure or ground state is in some doubt; see the notes after the results.", "structure": {"cell": {"a": 6.373, "b": 6.394, "c": 6.392, "alpha": 98.85, "beta": 99.26, "gamma": 99.69}, "sites": [["Y", "1a", 0, 0, 0], ["Y", "1a", 0.0912, 0.2527, 0.5551], ["Y", "1a", 0.3928, 0.7812, 0.7246], ["Y", "1a", 0.5581, 0.0796, 0.2558], ["Zr", "1a", 0.3122, 0.5295, 0.1651], ["Zr", "1a", 0.7021, 0.3934, 0.8627], ["Zr", "1a", 0.8401, 0.7004, 0.4696], ["O", "1a", 0.0188, 0.3544, 0.954], ["O", "1a", 0.106, 0.9509, 0.679], ["O", "1a", 0.1141, 0.5733, 0.4223], ["O", "1a", 0.2724, 0.2283, 0.2738], ["O", "1a", 0.2769, 0.8077, 0.0493], ["O", "1a", 0.3815, 0.4461, 0.8044], ["O", "1a", 0.5209, 0.783, 0.4239], ["O", "1a", 0.6262, 0.0795, 0.9188], ["O", "1a", 0.6447, 0.4837, 0.1815], ["O", "1a", 0.7534, 0.3165, 0.5493], ["O", "1a", 0.7715, 0.7043, 0.7838], ["O", "1a", 0.8764, 0.9546, 0.2981]], "relaxed_in": "r²SCAN", "starting_structure": "a calculated one from the Materials Project"}, "values": {"electronic_permittivity": 4.01, "refractive_index": 2.0, "principal_refractive_indices": [1.978, 2.013, 2.019], "birefringence": 0.04, "reflectance_below_the_gap": 0.112, "electronic_polarisability_Å3_per_formula_unit": 29.8, "electronic_permittivity_tensor": [[4.05, -0.02, -0.02], [-0.02, 4.01, -0.08], [-0.02, -0.08, 3.99]], "born_charges_e": [{"site": "Y1", "mean": 3.82, "tensor": [[3.64, -0.17, -0.12], [-0.11, 3.73, 0.19], [-0.14, 0.2, 4.08]]}, {"site": "Y2", "mean": 3.74, "tensor": [[3.5, 0.18, 0.07], [0.24, 4.03, -0.07], [-0.15, 0.02, 3.68]]}, {"site": "Y3", "mean": 3.75, "tensor": [[3.88, -0.13, -0.04], [0.01, 3.44, 0.13], [-0.21, 0.08, 3.92]]}, {"site": "Y4", "mean": 3.76, "tensor": [[3.7, -0.26, 0.23], [-0.25, 4.03, 0.04], [0.38, 0.14, 3.55]]}, {"site": "Zr1", "mean": 5.1, "tensor": [[5.11, 0.49, 0.09], [0.27, 5.31, -0.15], [0.1, -0.11, 4.89]]}, {"site": "Zr2", "mean": 5.33, "tensor": [[5.68, -0.32, -0.7], [-0.51, 5.19, -0.53], [-0.45, -0.93, 5.14]]}, {"site": "Zr3", "mean": 5.03, "tensor": [[5.33, -0.08, 0.36], [0.1, 4.82, -0.33], [0.36, -0.14, 4.94]]}, {"site": "O1", "mean": -2.59, "tensor": [[-3.37, -0.07, -0.82], [-0.09, -2.2, -0.17], [-0.88, -0.14, -2.19]]}, {"site": "O2", "mean": -2.52, "tensor": [[-2.35, 0.16, -0.16], [0.09, -2.72, 0.06], [-0.22, -0.15, -2.49]]}, {"site": "O3", "mean": -2.57, "tensor": [[-3.39, 0.4, 0.56], [0.38, -2.13, -0.06], [0.57, 0.01, -2.18]]}, {"site": "O4", "mean": -2.58, "tensor": [[-2.61, 0.24, 0.23], [0.07, -2.95, 0.13], [0.21, 0.24, -2.18]]}, {"site": "O5", "mean": -2.55, "tensor": [[-2.15, 0.35, -0.08], [0.35, -3.21, 0.39], [-0.14, 0.38, -2.29]]}, {"site": "O6", "mean": -2.53, "tensor": [[-3.1, 0.15, -0.23], [0.11, -2.13, -0.04], [-0.32, 0.05, -2.36]]}, {"site": "O7", "mean": -2.53, "tensor": [[-2.77, -0.16, -0.19], [-0.05, -2.19, 0.08], [0.03, -0.03, -2.62]]}, {"site": "O8", "mean": -2.53, "tensor": [[-2.0, -0.36, 0.06], [-0.32, -3.33, 0.14], [0.04, 0.1, -2.27]]}, {"site": "O9", "mean": -2.56, "tensor": [[-2.71, 0.03, 0.07], [0.04, -1.81, -0.51], [0.06, -0.45, -3.15]]}, {"site": "O10", "mean": -2.53, "tensor": [[-2.3, 0.01, 0.26], [0.06, -2.11, -0.32], [0.34, -0.17, -3.16]]}, {"site": "O11", "mean": -2.52, "tensor": [[-1.95, -0.32, 0.28], [-0.3, -2.92, 0.32], [0.26, 0.28, -2.7]]}, {"site": "O12", "mean": -2.53, "tensor": [[-2.15, -0.17, 0.12], [-0.09, -2.84, 0.69], [0.16, 0.63, -2.6]]}]}, "ground_state": {"method": "r²SCAN", "program": "dft", "energy_above_hull_meV_per_atom": 7, "magnetic_order": "none"}, "notes_on_the_results": {"notes": ["The remaining notes are on the crystal's structure and ground state.", "The crystal lies 7 meV per atom above another structure of this formula, one from the Materials Project in space group P-1."]}, "run_times": {"this_property": ["HSE06 single point (19 atoms, 18 k-points): 19 s on 16 vCPUs (AMD EPYC).", "HSE06 DFPT permittivity and Born charges with their ground state (19 atoms, 18 k-points, further k-points of its own for the field's response): 1.9 min on 16 vCPUs (AMD EPYC).", "Together these used 35 vCPU-minutes."]}}